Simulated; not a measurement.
{"formula": "Au2Be", "space_group": "I4/mmm", "property": "Seebeck coefficient against doping and temperature", "of": {"carriers": "electrons"}, "method": {"name": "Boltzmann equation at a constant relaxation time, on HSE06's bands with spin–orbit coupling, as our own script fitted them to its levels and r²SCAN's", "program": "The DFT code and BoltzTraP2 26.3.1", "known_error": "In our tests on five undoped semimetals at 300 K, it had the wrong sign in two, and missed the measured coefficients by 8 to 79 μV/K, while it gave another, Fe₂VAl, a false gap of about 1 eV. In later tests with the DFT code on ScAs and WSi₂, whose bands overlap by over 1 eV, it had the right signs, and missed their small coefficients by up to 7 μV/K. Our only test on a doped crystal whose bands overlap by over 0.1 eV in r²SCAN was Cu₃SbSe₄, which is really a semiconductor, and there it missed measured coefficients by up to 370 μV/K."}, "notes": ["Each mass is that of one parabolic band with as many electrons and the same conductivity or Seebeck coefficient. Those are of the electrons alone, and count the undoped crystal's own among them.", "The values without an axis are for grains of all orientations side by side.", "While one sign of carrier conducts, the coefficient depends on how the relaxation time changes with energy, and not on its length. The second set of values has scattering in proportion to the density of states, which in doped crystals missed measurements by more, nearly always falling short, and sometimes had the wrong sign. Among undoped semimetals it had the measured sign in CoSi, NbP, NbAs, TaAs and ScAs, but on r²SCAN's bands not in Fe₂VAl.", "Doping only moves the Fermi level in the static crystal's bands, which is crude at 10²¹ per cm³. Phonon drag and polarons are left out, and whether the crystal can be so doped or so heated isn't calculated."], "caution": "Some of these results are doubtful; see the notes after them.", "values": {"seebeck_coefficient_microvolt_per_K": null}, "structure": {"cell": {"a": 2.899, "c": 10.239}, "sites": [["Au", "4e", 0, 0, 0.3582], ["Be", "2a", 0, 0, 0]], "relaxed_in": "r²SCAN", "starting_structure": "a calculated one from the Materials Project"}, "ground_state": {"method": "r²SCAN", "program": "dft", "energy_above_hull_meV_per_atom": 0, "magnetic_order": "none"}, "notes_on_the_results": {"notes": ["The fit to HSE06's levels misses by more than our check allows. The interpolation puts a band edge 44 meV beyond every calculated level, which is more than our check allows. So the figures are only a guide, and aren't counted as this crystal's values.", "The bands are r²SCAN's, corrected by a fit to HSE06's own levels at 108 k-points. Near the edges the fit misses a point that is left out of it by about 64 meV, on average.", "The bands have an overlap of 4.53 eV, against an overlap of 3.95 eV in r²SCAN with spin–orbit coupling. A narrow gap or an overlap can change much with the method, and these results with it.", "Within 0.3 eV of their bottom, the conduction bands have minima at a point near k = (0.51, 0, 0.17) (8 valleys) and at the zone-boundary point k = (0.5, 0, 0.5) (4 valleys, 0.04 eV higher). Here k is in the reciprocal axes of the conventional cell. Valleys with a barrier of under 15 meV between them count as one.", "BoltzTraP2 interpolated the bands from 628 k-points that symmetry leaves distinct, and misses further points in and around the overlap by about 9 meV.", "If the real crystal has a gap, even HSE06 may leave it too narrow or closed, since the structure was relaxed without one, which can move the bonds that set it.", "The undoped crystal's own electrons and holes change the coefficient by 10 μV/K or more up to 10²¹ per cm³ at 300 K, up to 10²¹ at 600 K and up to 10²¹ at 900 K, and the second set's often at heavier doping and lower temperature too. Those values hang on the overlap, and on giving electrons and holes the same relaxation time.", "The undoped values hang on the overlap, and the coefficient above all on the assumption that electrons and holes have the same relaxation time.", "The highest power factor is sought among the dopings of 10¹⁷ to 10²¹ per cm³ that give the coefficient the carriers' own sign, and leave the Fermi level within 0.5 eV of the overlap. At 600 and 900 K it is still rising at one of those limits. At 300, 600 and 900 K its coefficient is under 100 μV/K in size, so the carriers' own conduction of heat would leave a poor thermoelectric.", "The remaining notes are on the crystal's structure and ground state.", "Learned potentials relaxed some other structures of this formula and put them higher, and DFT didn't calculate them, so one may still be lower."]}, "run_times": {"this_property": ["r²SCAN+SOC single point with band energies, 7 runs (3 atoms, 1,125 k-points): from 16 s (bands at 15 k-points) to 28 s (bands at 149 k-points) on 4 vCPUs (Intel Xeon), summing to 2.4 min.", "r²SCAN+SOC single point with band energies (3 atoms, 1,125 k-points, bands at 259 k-points): 16 s on 16 vCPUs (Intel Xeon).", "Gaussian-process model of a hybrid's correction to the bands, 5 runs: 1 to 2 s each on 4 vCPUs (AMD EPYC), summing to 9 s.", "HSE06+SOC single point with band energies, 4 runs (3 atoms, 147 k-points, light settings): from 26 s to 41 s (both of those: bands at 20 k-points) on 16 vCPUs (Intel Xeon), summing to 2.0 min.", "BoltzTraP2, band interpolation and Boltzmann transport (3 atoms, 7 bands, 628 irreducible k-points): 64 s on 4 vCPUs (AMD EPYC).", "BoltzTraP2, band interpolation and search for valleys (3 atoms, 7 bands, 628 irreducible k-points): 62 s on 4 vCPUs (AMD EPYC).", "Together these used 56 vCPU-minutes."]}}